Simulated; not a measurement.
{"formula": "CaRu2GeAs", "space_group": "I4mm", "property": "relaxed structure and formation energy", "method": {"name": "r²SCAN", "program": "dft", "known_error": "On compounds other than oxides and halides in our tests, it missed measured formation enthalpies by 0.06 eV per atom and volumes by 1.6% on average. Its competing phases and elements may have used any of our builds. Put on one zero, their energies agreed within 0.13 meV per atom in nine of ten, but about one magnetic run in fifty ended in another state."}, "notes": ["A learned potential took the relaxation's first steps, and DFT finished it. No distortion of lower symmetry was looked for, except any that an order of spins or orbitals brings, so the crystal may be unstable against one.", "The hull is built from a list of measured and predicted phases of these elements, in the same method. Most of those were relaxed by a learned potential and then loosely by DFT, which in a few left the potential's cell as it was.", "In our tests the cohesive energies of 22 transition metals missed by 0.4 eV per atom on average, and a compound carries its elements' errors in proportion.", "The states at the Fermi level are averaged over about 0.1 eV.", "Our list of phases has no other structure of this formula, so none was compared."], "values": {"formation_energy_eV_per_atom": -0.669, "energy_above_hull_meV_per_atom": 0, "cohesive_energy_eV_per_atom": 4.95, "band_gap_eV": 0.0, "states_at_fermi_level_per_eV_per_atom": 0.53, "unenhanced_sommerfeld_coefficient_mJ_per_K2_per_mol_of_atoms": 1.26, "density_g_per_cm3": 7.2, "volume_Å3_per_atom": 17.98, "magnetic_order": "none", "dimensions_of_bonding": 3, "is_polar": true, "nearest_neighbours_Å": {"Ru–As": 2.41, "Ru–Ge": 2.42, "Ca–Ge": 3.27}, "neighbours": {"Ca": "4 Ge at 3.27 Å, 4 As at 3.28 Å and 8 Ru (4 at 3.28 and 4 at 3.30 Å) [1 more As at 3.70 Å]", "Ru": "2 As at 2.41 Å, 2 Ge at 2.42 Å, 4 Ru at 2.98 Å and 4 Ca (2 at 3.28 and 2 at 3.30 Å)", "Ge": "4 Ru at 2.42 Å, 1 As at 2.69 Å and 4 Ca at 3.27 Å [1 more Ca at 3.71 Å]", "As": "4 Ru at 2.41 Å, 1 Ge at 2.69 Å and 4 Ca at 3.28 Å"}, "lowest_mixture_of_other_formulas": [{"formula": "CaRu2As2", "space_group": "I4/mmm", "share_of_atoms": 0.5, "formation_energy_eV_per_atom": -0.736, "structure_is_from": "the Materials Project"}, {"formula": "CaRu2Ge2", "space_group": "I4/mmm", "share_of_atoms": 0.5, "formation_energy_eV_per_atom": -0.56, "structure_is_from": "the Materials Project"}], "energy_above_that_mixture_meV_per_atom": -21}, "structure": {"cell": {"a": 4.22, "c": 10.097}, "sites": [["Ca", "2a", 0, 0, 0], ["Ru", "4b", 0, 0.5, 0.2489], ["Ge", "2a", 0, 0, 0.3672], ["As", "2a", 0, 0, 0.6337]], "relaxed_in": "r²SCAN", "before_relaxation": {"source": "a calculated one from the Open Quantum Materials Database", "space_group": "I4mm", "cell": {"a": 4.256, "c": 10.144}, "sites": [["Ca", "2a", 0, 0, 0], ["Ru", "4b", 0, 0.5, 0.2491], ["Ge", "2a", 0, 0, 0.3685], ["As", "2a", 0, 0, 0.6332]]}}, "notes_on_the_results": {"notes": ["Through its 4 As, Ca shares edges with 4 Ca, and corners with 4 Ca (Ca–As–Ca 131°). That count leaves out Ru and Ge.", "The formation energy is relative to fcc Ca, hcp Ru, diamond Ge and black As (not its usual form).", "The relaxed crystal is itself among the listed phases, one from OQMD.", "No lower state came from starting with parallel or opposed spins."]}, "run_times": {"relaxation_and_ground_state": ["The learned potential PET-MAD, first guess at the structure, which DFT may not use (5 atoms): 19 s on 4 vCPUs (AMD EPYC).", "r²SCAN single point, 13 runs: from 8 s (5 atoms, 400 k-points, light settings) to 36 s (10 atoms, 216 k-points, spin-polarised, light settings) on 4 vCPUs (AMD EPYC), summing to 3.9 min.", "r²SCAN relaxation (5 atoms, 400 k-points, 6 steps): 19 s on 4 vCPUs (AMD EPYC).", "r²SCAN single point with band energies (5 atoms, 512 k-points, bands at 210 k-points): 24 s on 4 vCPUs (AMD EPYC).", "Together these used 20 vCPU-minutes."]}}